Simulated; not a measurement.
{"formula": "CaFe2P2", "space_group": "I4/mmm", "property": "phonon-limited electrical resistivity", "method": {"name": "An attempt at harmonic phonons and their coupling to each spin's electrons by linear response in PBEsol, without spin–orbit coupling", "program": "dft", "known_error": "It leaves out magnons and disorder of the spins, and in our tests it gave 0.24 to 0.79 times the measured resistivities of seven magnets that are ordered at 300 K, and Fe's current a polarisation of 21%, against 77% measured in a film (arXiv:2412.20531)."}, "notes": ["It's in PBEsol since we don't run r²SCAN's linear response on magnets.", "The remaining notes are on the crystal's structure and ground state.", "In square sheets of Fe in tetrahedra, r²SCAN gives moments that are too large, and often a gap. Real crystals with such sheets are mostly metals, with smaller moments or, as in FeSe and LiFeAs, no magnetic order.", "r²SCAN can give a metal moments that are too large, or that the real one lacks, and can choose the wrong order."], "caution": "The crystal's structure or ground state is in some doubt; see the notes after the results.", "values": {"resistivity_300K_microohm_cm": null}, "structure": {"cell": {"a": 3.79, "c": 11.166}, "sites": [["Ca", "2a", 0, 0, 0], ["Fe", "4d", 0, 0.5, 0.25], ["P", "4e", 0, 0, 0.3601]], "relaxed_in": "r²SCAN", "starting_structure": "a measured one from the Crystallography Open Database"}, "ground_state": {"method": "r²SCAN", "program": "dft", "energy_above_hull_meV_per_atom": 0, "magnetic_order": "antiferromagnetic"}, "notes_on_the_results": {"notes": ["No value is given. PBEsol loses its moments, so the response would be of another state than the ground state's. Either state may be the real one.", "The remaining notes are on the crystal's structure and ground state.", "Its volume ends 8% larger and its cell's c ends 12% longer than in the measured structure from which it began, which is beyond the usual error.", "In its magnetic order, a distortion strains the crystal by up to 1.3%, which is averaged out in the structure that is given."]}, "run_times": {"this_property": ["PBEsol single point, 3 runs (10 atoms): from 7 s (72 k-points, spin-polarised) to 20 s (672 k-points, spin-polarised) on 4 vCPUs (AMD EPYC), summing to 41 s.", "PBEsol relaxation (10 atoms, 256 k-points, spin-polarised, 9 steps): 19 s on 16 vCPUs (AMD EPYC).", "PBEsol relaxation (10 atoms, 300 k-points, 5 steps): 18 s on 4 vCPUs (AMD EPYC).", "Together these used 9.0 vCPU-minutes."]}}